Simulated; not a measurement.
{"formula": "CaZrS3", "space_group": "Pnma", "property": "point defect", "of": {"defect": "interstitial Ca"}, "method": {"name": "HSE06 supercell at one k-point, with the atoms held where r²SCAN left them after a search in PBEsol, and corrected for its size", "program": "VASP 6.6.1, with our DFT code for the band gap and the permittivities, and pydefect 0.10.1 for the correction"}, "notes": ["Charges from +2 to 0 were calculated, in a supercell of 60 atoms whose images lie 9.6 Å apart. There, at one mean-value k-point, away from Γ, VASP relaxed six defect structures with PBEsol, and then, with r²SCAN, the best at each charge that the defect held. A relaxation stops, often at its first step in the second functional, once it is predicted to gain under 4 meV more in the first or 8 meV in the second, and that gain is counted. One that runs out of steps may have up to 50 meV left. The size correction (after Kumagai and Oba) uses a static permittivity of 45 to 46 by axis.", "Only its likeliest places were calculated, so a lower one may have been missed. Only the nearest neighbours are listed, so longer bonds may be left out.", "A shallow level's depth isn't the hybrid's own, since the model takes its mass and permittivity from the study in r²SCAN.", "The remaining notes are on the crystal's structure and ground state.", "The gap in r²SCAN is typically 20 to 30% too narrow, by our tests."], "caution": "Some of these results are doubtful; see the notes after them.", "values": {"host_band_gap_eV": 2.03, "stable_charges": [2, 1, 0], "further_charges_may_be_stable": true, "transition_levels": [{"charges": "+2/+1", "above_valence_band_eV": 2.01, "below_conduction_band_eV": 0.01, "kind": "shallow donor"}, {"charges": "+1/0", "above_valence_band_eV": 2.03, "below_conduction_band_eV": 0.0, "kind": "shallow donor"}]}, "structure": {"cell": {"a": 7.056, "b": 9.623, "c": 6.556}, "sites": [["Ca", "4c", 0.0921, 0.25, 0.4671], ["Zr", "4a", 0, 0, 0], ["S", "4c", 0.4648, 0.25, 0.6253], ["S", "8d", 0.1904, 0.5635, 0.683]], "relaxed_in": "r²SCAN", "starting_structure": "a calculated one from the Materials Project"}, "ground_state": {"method": "r²SCAN", "program": "our DFT code", "energy_above_hull_meV_per_atom": 29, "magnetic_order": "none"}, "notes_on_the_results": {"notes": ["VASP then ran HSE06 on two of the defect's structures and on the perfect cell, with the atoms held. Those are the states that were stable in r²SCAN or might become so, and the hybrid hasn't tested any other charge. The valence-band top is the perfect cell's highest level, moved by r²SCAN's step from its k-point to the true top, and the gap of 2.0 eV is HSE06's by our DFT code.", "As the Fermi level rises through the gap, the defect's charge goes from +2 to +1, then 0. (+2/+1) is shallow: no deeper state of its electron was found, and a hydrogen-like model with a calculated band mass of 0.53 free-electron masses binds it by roughly 0.014 eV. (+1/0) is shallow: no deeper state of its electron was found, and a hydrogen-like model with a calculated band mass of 0.53 free-electron masses binds it by under 0.01 eV. No negative state was found to be stable in the gap.", "Counting from the valence-band top, the study from r²SCAN's energies, in the same gap, has (+2/+1) shallow, about 0.014 eV from the conduction-band bottom by a hydrogen-like model; (+1/0) shallow, under 0.01 eV from the conduction-band bottom by a hydrogen-like model.", "At a charge of +2, it has 6 S at 2.57 to 3.13 Å and 1 Ca at 3.09 Å, and one Ca atom has moved 1.0 Å away from it.", "In HSE06 some of the charge is in a band at a charge of +1, so that state is left out.", "No run was made at a negative charge, since the search stops where PBEsol shows no level of the defect's own for more electrons, so such a state isn't ruled out.", "These further numbers aren't settled. A state at a charge of +1 isn't counted, since some of the charge is in a band. If it is counted, then by HSE06's own states, at +2 and +1, (+2/+1) lies 0.07 eV inside the conduction band. The energy of so spread an electron depends on the cell. At its one k-point, the perfect crystal's lowest empty level lies 0.38 eV above the conduction-band bottom, and the electron gains up to 0.10 eV by exchange with itself."], "on_the_method": {"known_error": "This sort of defect wasn't checked systematically, but donors' levels deeper than 0.1 eV were 0.3 eV from measured ones on average, and anion vacancies' 0.5 eV."}}, "run_times": {"this_property": ["Our DFT code, r²SCAN single point (20 atoms, 24 k-points): 12 s on 4 vCPUs (AMD EPYC).", "Our DFT code, HSE06 single point with band energies (20 atoms, 24 k-points, bands at 5 k-points): 3.0 min on 16 vCPUs (AMD EPYC).", "Our DFT code, r²SCAN single point with band energies (20 atoms, 54 k-points, bands at 4 k-points): 20 s on 4 vCPUs (AMD EPYC).", "Our DFT code, r²SCAN DFPT Γ-point phonons, permittivity and Born charges with their ground state (20 atoms, 36 k-points, 210-point k-mesh for the density and further k-points of its own for the field's response): 2.6 min on 16 vCPUs (AMD EPYC).", "pydefect, finite-size charge corrections, 8 runs: 2 s each on 4 vCPUs, summing to 16 s.", "Its runs, timed or not, include those on the perfect crystal, and the semilocal search for the defect's structures."]}}